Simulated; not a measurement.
{"formula": "Hf2RhZn", "space_group": "P4/mmm", "property": "orbital make-up of the electronic states", "method": {"name": "r²SCAN, with Löwdin's projections of the states", "program": "our DFT code", "known_error": "In our tests on 61 crystals, our DFT code and VASP agreed within 0.05 eV on a centre and 1 point on a share nine times in ten, but another choice of orbitals often changes a share by 10 to 60% of itself, and typically moves a centre by 0.1 eV, or by 0.3 for an early metal's d and 0.7 for a metal's p."}, "notes": ["Our DFT code projects the states on free atoms' orbitals, made orthogonal by Löwdin's method, and our own script averages over energy, so counts and shares are approximate.", "A shell's centre is the mean energy of the middle 80% of its filled states, over all its element's atoms, and its marks are the means around their 10% and 90% points. Its count includes its share of the bonds, so a formally empty shell has one too.", "In our tests against measurement (in arXiv:1505.05245 and arXiv:2007.11150), r²SCAN put the d states of Zn and Cd 1.6 to 3.2 eV too high.", "Energies are from the Fermi level, and states are counted down to −12 eV, or −17 for Hf 5d and Zn 3d. A shell may have gaps between its marks, so its centre is a mean and needn't be a level. Weight in a distant band can pull a mark far out, and the centre too.", "Densities of states are of both spins, and are converged to about 5%, except beside narrow peaks and in dips. Those at the Fermi level are averaged over about 0.1 eV, so beside a steep edge they take in its tail.", "The rest of the states lies in shells that aren't named, such as most elements' outer s, or in no orbital, as between the atoms. Most metals' empty p shells aren't projected on, so their neighbours' counts and shares take in part of that weight.", "These states are calculated without spin–orbit coupling, which would split Hf 5d."], "structure": {"cell": {"a": 3.299, "c": 6.418}, "sites": [["Hf", "2g", 0, 0, 0.2453], ["Rh", "1c", 0.5, 0.5, 0], ["Zn", "1d", 0.5, 0.5, 0.5]], "relaxed_in": "r²SCAN", "starting_structure": "a calculated one from the Alexandria database"}, "values": {"filled_shells": {"Hf 5d": {"electrons_per_atom": 3.2, "centre_eV": -2.6, "lower_mark_eV": -5.3, "upper_mark_eV": -0.5}, "Rh 4d": {"electrons_per_atom": 8.3, "centre_eV": -3.35, "lower_mark_eV": -4.6, "upper_mark_eV": -1.6}, "Zn 3d": {"electrons_per_atom": 9.9, "centre_eV": -7.56, "lower_mark_eV": -7.7, "upper_mark_eV": -7.4}}, "states_at_the_fermi_level_per_eV_per_atom": 0.52, "mean_states_per_eV_per_atom_in_ranges_from_the_fermi_level": {"−1.5 to 0 eV": 0.59, "−0.3 to 0 eV": 0.51, "0 to 0.3 eV": 0.56, "0 to 1.5 eV": 0.86}, "shares_at_the_fermi_level_percent": {"Hf 5d": 61, "Rh 4d": 23, "Zn 3d": 1, "the rest": 15}, "states_at_the_fermi_level_per_eV_per_atom_of_its_element": {"Hf 5d": 0.64, "Rh 4d": 0.48, "Zn 3d": 0.011}}, "ground_state": {"method": "r²SCAN", "program": "our DFT code", "energy_above_hull_meV_per_atom": 45, "magnetic_order": "none"}, "notes_on_the_results": {"notes": ["Within 1.5 eV of the Fermi level the density of states, per eV and atom and averaged over about 0.1 eV, is highest (1.19) at +1.20 eV. Within 1.5 eV of the Fermi level it is lowest (0.49) at −1.10 eV."]}, "run_times": {"this_property": ["Our DFT code, r²SCAN single point with density of states (4 atoms, 726 k-points, 4,000-point k-mesh for the density of states): 27 s on 4 vCPUs (AMD EPYC)."]}}